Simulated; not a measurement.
{"formula": "V2IBr5", "space_group": "P1", "property": "magnetic ordering temperature, exchange couplings and magnons", "method": {"name": "r²SCAN+U+rVV10 (U = 1 eV on V) fit to collinear orders' energies, with a classical Monte Carlo", "program": "The DFT code and UppASD 6.0.2", "known_error": "On oxides and fluorides with a U it was mostly too low, and came within a quarter of the measured ordering temperature for 7 of 9 in our first test but only 1 of 11 in a second, where it gave 0.1 to 2 times the measured one, and it was far too high for a ferromagnetic iodide."}, "notes": ["The couplings are from the energies of collinear orders, with the relaxed crystal held. 37 runs were made, in cells of up to 32 atoms. The k-meshes have 12 to 24 points.", "The Curie–Weiss temperature is much rougher than an ordering temperature, and can have the wrong sign where couplings compete.", "With the same couplings, quantum spins S would have mean-field and Curie–Weiss temperatures (S + 1)/S times as large as these classical ones.", "With a U the couplings and magnons may still be too strong. Classical spins order too low, which can hide that in the temperature.", "An element's sites are numbered as they come in the structure.", "The values leave out spin–orbit coupling.", "The remaining notes are on the crystal's structure and ground state.", "In our tests on five chlorides and bromides, the gap in r²SCAN with a U was up to 1.5 eV too narrow.", "r²SCAN+U+rVV10 can choose the wrong magnetic order, or give one to a crystal that really has none.", "With a U, an order of the d orbitals can distort a crystal far more than it really does."], "caution": "Some of these results are doubtful; see the notes after them.", "structure": {"cell": {"a": 6.264, "b": 6.576, "c": 6.584, "alpha": 118.43, "beta": 90.86, "gamma": 90.09}, "sites": [["V", "1a", 0, 0, 0], ["V", "1a", 0.4955, 0.9993, 0.0002], ["I", "1a", 0.7441, 0.3336, 0.333], ["Br", "1a", 0.243, 0.9877, 0.3003], ["Br", "1a", 0.2477, 0.2998, 0.9892], ["Br", "1a", 0.2516, 0.6976, 0.698], ["Br", "1a", 0.747, 0.7007, 0.0082], ["Br", "1a", 0.7521, 0.0084, 0.701]], "relaxed_in": "r²SCAN+U+rVV10 (U = 1 eV on V)", "starting_structure": "a calculated one from the Open Quantum Materials Database"}, "values": {"neel_temperature_K": null}, "ground_state": {"method": "r²SCAN+U+rVV10", "program": "dft", "energy_above_hull_meV_per_atom": 41, "magnetic_order": "antiferromagnetic"}, "notes_on_the_results": {"notes": ["Those differ slightly, which adds to the error of any difference between the runs, and can by itself fail a check.", "The fit is too poor for any of the figures below to be given as a value. Such a misfit comes from couplings of more than two spins, from orbitals that are filled differently in different orders, or from longer couplings than could be fitted.", "They are fitted to E = −Σ J e·e over pairs of unit vectors, so a positive J favours parallel spins. There are 7 couplings, out to 6.6 Å, which take in those of longer bonds. Of the couplings, 5 are too small to tell from none, and taken as none. The fit has no separate term for one bond within that reach, at 6.58 Å, so its coupling is either missing or taken in by others. The fit misses the energies by 6.0 meV per spin, where those energies span 92 meV per spin. The spins are V1 2.0 and V2 2.0 μB, by the orders' net moments.", "The chief couplings in meV, each with the first atom's number of such neighbours and how their spins lie: V1–V2 −43.2 (1 at 3.10 Å, opposed), −39.9 (1 at 3.16 Å, opposed).", "All of one atom's couplings add up to: V1 +83.1, V2 +83.1 meV. In such a sum each counts as positive where it favours this order. In the model, parallel spins lie 83 meV per spin above this order, with the structure held.", "In the model this order is stable against every small turn, so no spiral, canting or other order lies lower.", "In a classical Monte Carlo (UppASD) it orders at 9.5 K, against 322 K in mean field. Its couplings of over a twentieth of the strongest join the spins only into chains. The Monte Carlo's figure then rests on what little holds the order together, and on the shape of the sample that was simulated, so it isn't given as a value. Whether and where the real crystal orders would also depend on quantum fluctuations and on the anisotropy, which is left out. The Curie–Weiss temperature is −322 K for these classical spins.", "Magnons, by UppASD's linear spin-wave theory without anisotropy: their band is 83 meV wide, and long waves travel at 39 km/s in the fastest direction. The long waves' speed in the slowest direction couldn't be settled.", "The remaining notes are on the crystal's structure and ground state.", "The crystal's structure is within 0.1 Å of space group Cm.", "The crystal's relaxation began in space group Amm2 with 8 atoms in the primitive cell, and didn't keep that symmetry."]}, "run_times": {"this_property": ["r²SCAN+U+rVV10 single point, 36 runs (spin-polarised): from 12 s (16 atoms, 24 k-points) to 5.4 min (32 atoms, 12 k-points) on 16 vCPUs, summing to 66 min.", "r²SCAN+U+rVV10 single point (32 atoms, 12 k-points, spin-polarised): 19 min on 16 vCPUs (Intel Xeon).", "UppASD, classical Heisenberg Monte Carlo temperature scan with the model's ground state and spin waves (4 spins and 4 couplings per cell, supercells of some thousands of spins): 18 s on 16 vCPUs (Intel Xeon).", "Together these used 23 vCPU-hours."]}}